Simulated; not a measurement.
{"material": "amorphous SiO₂/largely crystalline HfO₂ with an oxide layer of 50% Be and 50% C, at 3.6×10¹⁴ cations/cm²", "family": "thinner and thicker dipole layers between amorphous silica and largely crystalline hafnia", "design": {"dopant": "Be", "codopant": "C", "share": 50, "cations": 4}, "added_cations_1e14_per_cm2": {"Be": 1.81, "C": 1.81}, "method": "Learned potentials made this structure. NEP89 quenched the two films, and PET-MAD relaxed them, and then, with every mass set to 25 u, melted the middle of the stack at 5000 K, held it at 3200 K for 4.5 ps, cooled it to 1400 K in 9 ps and then to 100 K, and relaxed it. r²SCAN at 500 eV (PAW, Γ point, dipole correction) then relaxed it for up to 12 steps, towards 0.12 eV/Å. Atoms tagged 0 stayed where the potentials put them, and those tagged 2 moved as one body. The undoped stacks' and crystalline oxides' values were calculated beforehand in the DFT code, with the same PAW files. A threshold shift is the vacuum step of a blank, which is the same stack with a layer of HfO₂, less this stack's. In trials with C alone, at eight cations a cell, no chain of bonds joined the silica to the hafnia in 12 of 16 cells. The shift of such a cell is that of two separate faces with the oxide between them, and not of a bonded gate stack. About half of the carbon was free CO₂. The blank's layer has as many cations as this one. What HSE06 adds to the blank is taken from a blank with eight. No cell was tested for whether bonds still join the silica to the hafnia.", "check_against_measurements": "At this dose the method failed its check. With La, Al and Y, mean shifts from the blank were 0.165 V off, where predicting no shift gives 0.166, though the three came out in the measured order. From the stack with no layer, which wasn't the check's zero, they were 0.05 V off. The measured values were interpolated or scaled from other doses, and the other elements and quantities are unchecked at this one. No measured shift was compared for Be. No measured shift was compared for C.", "limits": "There is no silicon channel, gate metal or fixed charge, and the layer was put at the interface by hand. The potentials have no explicit long-range electrostatics. PET-MAD's energies favour large dipoles more than r²SCAN's do, so it probably exaggerates differences between layers. The slab's free faces can set its gap. The melt's height is fixed by an assumed volume for each oxide, which the added thickness mostly repeats.", "note": "This is one small glass. Its step scatters from glass to glass by 0.6 to 1.2 V, depending on the layer, so only the mean of many is a prediction. A state's shares are as the DFT code divides it among the atoms, and another division would give other shares.", "zero_of_the_shifts": "The blank only adds HfO₂ to HfO₂, which should shift nothing, yet its vacuum step lies 0.21 ± 0.05 V from that of the stack with no layer, for an unknown cause. So the zero of these shifts is unsure by about that much, and those from the blank were mostly more negative than the measured ones. This layer's mean shift is negative from the blank and positive from the stack with no layer, so the calculation doesn't show which way it moves a threshold.", "threshold_shift_of_all_cells_V": {"mean": -0.078, "standard_error": 0.097, "cells": 120, "mean_from_the_stack_with_no_layer": 0.145}, "r2SCAN": {"vacuum_step_hafnia_less_silica_eV": -1.749, "slab_gap_eV": 4.36, "highest_filled_state_shares": {"O": 0.95, "Si": 0.02, "Hf": 0.03, "Be": 0.0, "C": 0.0}, "lowest_empty_state_shares": {"O": 0.39, "Si": 0.0, "Hf": 0.61, "Be": 0.0, "C": 0.0}, "threshold_shift_V": -0.042, "largest_force_left_eV_per_angstrom": 0.056, "dopants": {"Be": {"effective_coordination_number": 3.14, "oxygen_bond_angstrom": 1.575, "share_of_its_oxygens_on_Si": 0.57, "share_of_its_oxygens_on_Hf": 0.43}, "C": {"effective_coordination_number": 2.96, "oxygen_bond_angstrom": 1.281, "share_of_its_oxygens_on_Si": 0.17, "share_of_its_oxygens_on_Hf": 0.67}}, "Si_O_Si_bridges": 45, "oxygens_on_one_Si": 6, "O_O_bonds": 0}, "structure_from_the_learned_potentials": {"cell_angstrom": [10.5, 10.5, 28.0], "elements": "O Si O O O O O O O O O O O Si Si Si O O Si Si O O O O Si Si O Si Si O Si O Si O O O O Si O Si Si O O O Si O O O O O Si O O O O O O O Si O Si O Si O O Si Si Si Si O O O O Hf O O O Hf O O O Hf O O Hf O O Hf Hf O O Hf O O O O Hf O O O O Hf Hf O Hf O Hf Hf O Hf O O O Hf O O Hf O O Hf O O O Hf Hf O Hf O O O O Hf Hf O O Hf O O O O O Hf O O O O Be Be C O O O O C", "tags": "1001100011101111001100100000111001101100011111010110100111100001110011001211212221112211222111111221212222212112122211212211211122122112211122211111111111", "positions_angstrom": [[7.54, 9.31, 12.548], [8.002, 7.991, 6.263], [7.133, 3.147, 7.634], [8.049, 6.427, 9.505], [1.486, 5.875, 11.063], [8.863, 3.274, 5.726], [6.727, 7.056, 5.876], [1.797, 2.548, 8.713], [9.288, 7.338, 12.786], [2.176, 1.898, 16.945], [5.64, 6.204, 13.052], [3.029, 1.208, 6.799], [10.188, 9.877, 12.33], [6.422, 10.279, 13.273], [9.863, 3.323, 11.958], [1.959, 7.928, 14.195], [7.755, 9.486, 5.601], [6.931, 1.698, 5.377], [5.299, 5.107, 11.827], [3.464, 9.801, 12.334], [6.109, 5.636, 8.009], [7.339, 0.576, 7.737], [10.389, 3.404, 10.436], [2.779, 5.827, 8.614], [5.842, 5.8, 6.422], [6.678, 1.872, 8.504], [9.803, 2.257, 8.182], [6.895, 0.259, 6.178], [4.288, 8.756, 9.643], [1.119, 6.505, 13.711], [9.99, 6.101, 13.582], [10.271, 7.116, 8.394], [10.006, 3.238, 6.863], [2.245, 0.432, 12.269], [5.611, 3.536, 12.133], [5.298, 10.439, 6.181], [6.325, 5.356, 10.638], [6.836, 2.536, 11.682], [10.113, 4.796, 7.309], [2.876, 5.554, 7.015], [8.895, 7.682, 9.052], [6.928, 2.117, 10.093], [8.258, 3.238, 12.078], [4.261, 9.761, 10.914], [9.009, 8.78, 12.017], [0.09, 2.007, 12.612], [8.03, 8.326, 7.847], [3.919, 5.538, 11.142], [1.516, 6.285, 6.43], [2.589, 8.511, 12.798], [0.654, 0.625, 11.904], [4.183, 9.732, 8.346], [6.641, 1.212, 12.567], [0.881, 2.665, 6.214], [4.234, 6.1, 6.291], [9.054, 8.604, 10.388], [1.814, 7.261, 17.049], [3.018, 7.83, 9.976], [2.754, 6.235, 10.194], [3.01, 3.944, 6.821], [10.464, 6.344, 6.97], [6.355, 4.455, 5.606], [4.367, 0.51, 7.384], [10.335, 4.75, 12.641], [0.473, 0.871, 10.286], [6.449, 6.356, 9.403], [2.219, 2.569, 7.133], [7.271, 3.165, 6.021], [0.369, 2.242, 9.416], [5.604, 7.76, 9.557], [9.401, 7.14, 5.964], [5.075, 1.674, 8.287], [6.989, 9.914, 17.887], [9.108, 10.124, 22.195], [2.167, 9.756, 16.882], [0.295, 10.212, 18.501], [5.608, 8.66, 20.802], [9.058, 6.377, 18.466], [2.108, 0.883, 20.615], [2.109, 3.408, 20.804], [7.359, 0.917, 22.571], [7.432, 8.863, 16.31], [0.732, 8.694, 14.921], [5.65, 7.733, 16.963], [7.357, 7.542, 21.092], [3.857, 6.168, 22.563], [4.026, 9.896, 18.467], [3.984, 3.085, 17.068], [2.109, 10.125, 22.196], [3.859, 8.976, 22.623], [9.106, 0.877, 20.612], [5.629, 0.684, 18.54], [3.491, 3.632, 15.134], [1.274, 3.888, 15.177], [3.903, 2.022, 18.931], [7.358, 7.305, 19.062], [7.986, 4.194, 15.874], [3.859, 0.918, 22.567], [2.109, 8.658, 20.804], [6.739, 7.502, 14.518], [5.609, 6.134, 20.61], [1.845, 6.034, 18.545], [3.858, 2.293, 21.096], [9.108, 3.403, 20.807], [5.608, 4.877, 22.192], [7.355, 3.727, 22.622], [3.857, 7.544, 21.093], [0.732, 3.318, 17.15], [7.357, 8.976, 22.618], [3.589, 8.314, 17.019], [7.387, 1.842, 18.948], [0.36, 3.724, 22.622], [7.644, 5.189, 17.602], [5.609, 10.126, 22.195], [9.11, 8.655, 20.804], [0.356, 6.166, 22.572], [9.151, 1.052, 18.217], [3.806, 7.008, 18.769], [9.112, 6.127, 20.611], [2.203, 0.568, 18.443], [2.103, 6.132, 20.613], [3.859, 3.727, 22.621], [0.045, 5.025, 18.054], [0.28, 8.882, 16.89], [0.358, 7.538, 21.097], [0.283, 7.43, 19.007], [5.764, 6.229, 18.353], [4.795, 10.007, 13.291], [0.359, 8.974, 22.623], [7.358, 6.168, 22.563], [7.096, 2.648, 15.224], [2.108, 4.876, 22.195], [7.357, 2.29, 21.097], [2.468, 4.318, 17.806], [5.142, 4.529, 17.645], [0.359, 2.29, 21.096], [5.608, 3.41, 20.801], [9.016, 7.648, 16.861], [5.305, 1.499, 16.697], [0.37, 2.176, 18.89], [5.611, 0.884, 20.615], [9.108, 4.875, 22.195], [0.356, 0.915, 22.567], [9.144, 10.197, 16.579], [6.466, 5.318, 14.918], [9.212, 5.457, 14.823], [1.507, 5.295, 12.478], [6.401, 1.384, 15.571], [6.32, 6.358, 14.214], [9.308, 2.717, 16.844], [6.746, 10.387, 14.914], [3.302, 7.8, 15.097], [2.456, 4.296, 13.309], [2.395, 3.94, 14.531]]}, "structure_after_r2SCAN": {"cell_angstrom": [10.5, 10.5, 28.0], "elements": "O Si O O O O O O O O O O O Si Si Si O O Si Si O O O O Si Si O Si Si O Si O Si O O O O Si O Si Si O O O Si O O O O O Si O O O O O O O Si O Si O Si O O Si Si Si Si O O O O Hf O O O Hf O O O Hf O O Hf O O Hf Hf O O Hf O O O O Hf O O O O Hf Hf O Hf O Hf Hf O Hf O O O Hf O O Hf O O Hf O O O Hf Hf O Hf O O O O Hf Hf O O Hf O O O O O Hf O O O O Be Be C O O O O C", "tags": "1001100011101111001100100000111001101100011111010110100111100001110011001211212221112211222111111221212222212112122211212211211122122112211122211111111111", "positions_angstrom": [[7.426, 9.317, 12.394], [8.002, 7.991, 6.263], [7.133, 3.147, 7.634], [8.017, 6.467, 9.566], [1.346, 5.953, 10.929], [8.863, 3.274, 5.726], [6.727, 7.056, 5.876], [1.797, 2.548, 8.713], [9.168, 7.372, 12.733], [1.999, 1.857, 16.618], [5.53, 6.259, 12.921], [3.029, 1.208, 6.799], [10.077, 9.92, 12.319], [6.278, 10.238, 13.125], [9.749, 3.309, 11.904], [1.829, 7.894, 13.986], [7.755, 9.486, 5.601], [6.931, 1.698, 5.377], [5.187, 5.112, 11.748], [3.343, 9.79, 12.26], [6.109, 5.636, 8.009], [7.339, 0.576, 7.737], [10.32, 3.386, 10.404], [2.779, 5.827, 8.614], [5.842, 5.8, 6.422], [6.678, 1.872, 8.504], [9.803, 2.257, 8.182], [6.895, 0.259, 6.178], [4.254, 8.763, 9.626], [1.001, 6.457, 13.578], [9.86, 6.099, 13.474], [10.271, 7.116, 8.394], [10.006, 3.238, 6.863], [2.156, 0.446, 12.288], [5.499, 3.551, 12.091], [5.298, 10.439, 6.181], [6.231, 5.314, 10.57], [6.72, 2.544, 11.651], [10.113, 4.796, 7.309], [2.876, 5.554, 7.015], [8.895, 7.682, 9.052], [6.911, 2.138, 10.078], [8.15, 3.199, 12.088], [4.186, 9.795, 10.872], [8.933, 8.812, 11.955], [-0.008, 2.024, 12.592], [8.03, 8.326, 7.847], [3.805, 5.582, 11.115], [1.516, 6.285, 6.43], [2.438, 8.477, 12.583], [0.571, 0.642, 11.901], [4.183, 9.732, 8.346], [6.419, 1.184, 12.443], [0.881, 2.665, 6.214], [4.234, 6.1, 6.291], [9.066, 8.65, 10.341], [1.661, 7.214, 16.722], [2.954, 7.871, 9.908], [2.671, 6.289, 10.153], [3.01, 3.944, 6.821], [10.464, 6.344, 6.97], [6.355, 4.455, 5.606], [4.367, 0.51, 7.384], [10.174, 4.788, 12.486], [0.454, 0.871, 10.279], [6.422, 6.373, 9.397], [2.219, 2.569, 7.133], [7.271, 3.165, 6.021], [0.364, 2.236, 9.405], [5.569, 7.768, 9.574], [9.401, 7.14, 5.964], [5.075, 1.674, 8.287], [6.941, 9.962, 17.676], [8.929, 10.122, 21.845], [2.005, 9.713, 16.625], [0.126, 10.198, 18.216], [5.429, 8.658, 20.452], [8.889, 6.332, 18.139], [1.929, 0.881, 20.265], [1.93, 3.406, 20.454], [7.18, 0.915, 22.221], [7.3, 8.843, 16.086], [0.609, 8.684, 14.682], [5.497, 7.768, 16.72], [7.178, 7.54, 20.742], [3.678, 6.166, 22.213], [3.882, 9.893, 18.172], [3.809, 3.063, 16.734], [1.93, 10.123, 21.847], [3.68, 8.974, 22.273], [8.927, 0.876, 20.262], [5.473, 0.676, 18.218], [3.319, 3.522, 14.789], [1.105, 3.808, 14.856], [3.732, 2.025, 18.597], [7.201, 7.308, 18.711], [7.806, 4.123, 15.654], [3.68, 0.916, 22.217], [1.93, 8.656, 20.454], [6.637, 7.552, 14.354], [5.43, 6.132, 20.26], [1.672, 5.988, 18.2], [3.679, 2.291, 20.746], [8.929, 3.401, 20.457], [5.43, 4.875, 21.842], [7.176, 3.726, 22.272], [3.678, 7.542, 20.744], [0.548, 3.27, 16.824], [7.178, 8.974, 22.268], [3.439, 8.293, 16.753], [7.2, 1.893, 18.614], [0.181, 3.723, 22.272], [7.458, 5.107, 17.39], [5.43, 10.124, 21.845], [8.931, 8.653, 20.454], [0.177, 6.164, 22.222], [8.942, 0.992, 17.907], [3.63, 6.976, 18.454], [8.933, 6.125, 20.261], [2.033, 0.56, 18.129], [1.924, 6.13, 20.263], [3.68, 3.725, 22.271], [-0.124, 4.989, 17.724], [0.128, 8.837, 16.645], [0.179, 7.536, 20.747], [0.109, 7.421, 18.65], [5.603, 6.202, 18.04], [4.661, 9.927, 13.245], [0.18, 8.972, 22.273], [7.179, 6.167, 22.213], [6.868, 2.654, 14.92], [1.929, 4.874, 21.845], [7.178, 2.288, 20.747], [2.286, 4.278, 17.447], [4.953, 4.53, 17.272], [0.18, 2.288, 20.746], [5.429, 3.408, 20.451], [8.864, 7.604, 16.55], [5.116, 1.458, 16.381], [0.191, 2.154, 18.559], [5.432, 0.882, 20.265], [8.93, 4.873, 21.845], [0.177, 0.913, 22.217], [9.012, 10.15, 16.278], [6.334, 5.383, 14.787], [9.087, 5.41, 14.697], [1.321, 5.295, 12.29], [6.22, 1.374, 15.287], [6.199, 6.406, 14.064], [9.121, 2.661, 16.526], [6.638, 10.386, 14.742], [3.198, 7.769, 14.846], [2.273, 4.229, 12.993], [2.22, 3.849, 14.204]]}, "run_times": ["melt and quench of 2 cells with the learned potential PET-MAD, 64 runs (154 atoms): 2,190 to 4,213 s each on 4 vCPUs (AMD EPYC, Intel Xeon).", "r²SCAN relaxation, 121 runs (154 atoms): 111 to 4,008 s each on 16 vCPUs (AMD EPYC, Intel Xeon).", "HSE06 single point, 4 runs (154 atoms): 328 to 388 s each on 16 vCPUs (AMD EPYC)."]}